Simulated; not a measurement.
{"formula": "BaB2Se4", "space_group": "Cc", "property": "point defect", "of": {"defect": "interstitial H"}, "method": {"name": "HSE06 supercell at one k-point, with the atoms held where r²SCAN+rVV10 left them after a search in PBEsol, and corrected for its size", "program": "VASP 6.6.1, with our DFT code for the band gap and the permittivities, and pydefect 0.10.1 for the correction", "known_error": "Hydrogen's levels were 0.09 eV from measured ones on average in eight semiconductors."}, "notes": ["Charges from +1 to −1 were calculated, in a supercell of 56 atoms whose images lie 11.7 Å apart. There, at one mean-value k-point, away from Γ, VASP relaxed eleven defect structures with PBEsol, and then, with r²SCAN+rVV10, the best at each charge that the defect held. A relaxation stops, often at its first step in the second functional, once it is predicted to gain under 4 meV more in the first or 8 meV in the second, and that gain is counted. One that runs out of steps may have up to 50 meV left. The size correction (after Kumagai and Oba) uses a static permittivity of 9.0 to 10.7 by axis.", "Only its likeliest places were calculated, so a lower one may have been missed. Only the nearest neighbours are listed, so longer bonds may be left out.", "The remaining notes are on the crystal's structure and ground state.", "The gap in r²SCAN+rVV10 is typically 20 to 30% too narrow, by our tests."], "caution": "Some of these results are doubtful; see the notes after them.", "values": {"host_band_gap_eV": 2.92, "stable_charges": [1, -1], "transition_levels": [{"charges": "+1/-1", "above_valence_band_eV": 1.07, "below_conduction_band_eV": 1.86}]}, "structure": {"cell": {"a": 6.927, "b": 16.517, "c": 6.38, "beta": 112.34}, "sites": [["Ba", "4a", 0, 0.1556, 0], ["B", "4a", 0.0821, 0.4798, 0.9101], ["B", "4a", 0.3109, 0.1352, 0.588], ["Se", "4a", 0.105, 0.2191, 0.5301], ["Se", "4a", 0.2712, 0.4854, 0.7311], ["Se", "4a", 0.3088, 0.0475, 0.7906], ["Se", "4a", 0.4904, 0.1399, 0.4133]], "relaxed_in": "r²SCAN+rVV10", "starting_structure": "a guess, made by putting other elements into another crystal's structure, and relaxing or resizing it with learned potentials"}, "ground_state": {"method": "r²SCAN+rVV10", "program": "our DFT code", "energy_above_hull_meV_per_atom": 0, "magnetic_order": "none"}, "notes_on_the_results": {"notes": ["VASP then ran HSE06 on four of the defect's structures and on the perfect cell, with the atoms held. Those are the states that were stable in r²SCAN or might become so, and the hybrid hasn't tested any other charge. The valence-band top is the perfect cell's highest level, moved by r²SCAN's step from its k-point to the true top, and the gap of 2.9 eV is HSE06's by our DFT code.", "As the Fermi level rises through the gap, the defect's charge goes from +1 to −1. (+1/−1) lies 1.07 eV above the valence-band top and 1.86 eV below the conduction-band bottom. It takes more than one electron at once (negative U), and there the charge 0 lies 0.41 eV higher.", "Counting from the valence-band top, the study from r²SCAN+rVV10's energies, in the same gap, has (+1/−1) at 1.02 eV.", "At a charge of +1, it has 1 Se at 1.47 Å. At a charge of −1, it has 1 B at 1.21 Å.", "HSE06 often makes so wide a gap too narrow, by a few tenths of an eV or, in the widest, by over 2 eV, so levels may lie further from one edge or both than is given, and one just inside the true gap may be missed."]}, "run_times": {"this_property": ["Our DFT code, r²SCAN single point, 2 runs (14 atoms): 16 s (32 k-points) and 33 s (120 k-points) on 4 vCPUs (AMD EPYC).", "Our DFT code, r²SCAN single point with band energies (14 atoms, 32 k-points, bands at 80 k-points): 21 s on 16 vCPUs (AMD EPYC).", "Our DFT code, r²SCAN single point with band energies, 2 runs (14 atoms, 32 k-points): 22 s (bands at 15 k-points) and 26 s (bands at 25 k-points) on 4 vCPUs (AMD EPYC).", "Our DFT code, HSE06 single point with band energies (14 atoms, 32 k-points, bands at 3 k-points): 2.9 min on 16 vCPUs (AMD EPYC).", "Our DFT code, r²SCAN single point with band energies (14 atoms, 60 k-points, bands at 4 k-points): 22 s on 4 vCPUs (AMD EPYC).", "Our DFT code, r²SCAN DFPT Γ-point phonons, permittivity and Born charges with their ground state (14 atoms, 48 k-points, further k-points of its own for the field's response): 75 s on 16 vCPUs (AMD EPYC).", "pydefect, finite-size charge corrections, 22 runs: 2 to 3 s each on 4 vCPUs, summing to 47 s.", "Its runs, timed or not, include those on the perfect crystal, and the semilocal search for the defect's structures."]}}